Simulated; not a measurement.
{"formula": "AcCuO3", "space_group": "Pm-3m", "property": "relaxed structure and formation energy", "method": {"name": "r²SCAN", "program": "dft", "known_error": "On oxides and halides in our tests, it missed measured formation enthalpies by 0.07 eV per atom and volumes by 1% on average."}, "notes": ["A learned potential took the relaxation's first steps, and DFT finished it. No distortion of lower symmetry was looked for, except any that an order of spins or orbitals brings, so the crystal may be unstable against one.", "The values with spin–orbit coupling rest on a further run, with no atom moved and the spins started along c. All the others leave it out.", "The hull is built from a list of measured and predicted phases of these elements, in the same method. Most of those were relaxed by a learned potential and then loosely by DFT, which in a few left the potential's cell as it was.", "In our tests the cohesive energies of 22 transition metals missed by 0.4 eV per atom on average, and a compound carries its elements' errors in proportion.", "The formation energy is relative to fcc Cu, fcc Ac and O₂ molecules.", "The relaxed crystal is itself among the listed phases, one from the Materials Project.", "Actinium has no stable isotope, so this crystal is radioactive.", "Without a U, r²SCAN can turn an insulating oxide or halide with moments into a metal.", "r²SCAN can give a metal moments that are too large, or that the real one lacks, and can choose the wrong order."], "caution": "Some of these results are doubtful; see the notes after them.", "structure": {"cell": {"a": 3.914}, "sites": [["Cu", "1a", 0, 0, 0], ["Ac", "1b", 0.5, 0.5, 0.5], ["O", "3d", 0.5, 0, 0]], "relaxed_in": "r²SCAN", "before_relaxation": {"source": "a calculated one from the Materials Project", "space_group": "Pm-3m", "cell": {"a": 3.913}, "sites": [["Cu", "1a", 0, 0, 0], ["Ac", "1b", 0.5, 0.5, 0.5], ["O", "3d", 0.5, 0, 0]]}}, "values": {"formation_energy_eV_per_atom": -2.277, "energy_above_hull_meV_per_atom": 0, "cohesive_energy_eV_per_atom": 5.47, "band_gap_eV": 0.0, "states_at_fermi_level_per_eV_per_atom": 0.07, "unenhanced_sommerfeld_coefficient_mJ_per_K2_per_mol_of_atoms": 0.16, "density_g_per_cm3": 9.38, "volume_Å3_per_atom": 11.99, "magnetic_order": "antiferromagnetic", "kind_of_order_is_decided_in_this_method": true, "net_moment_μB_per_formula_unit": 0.0, "formation_energy_with_spin_orbit_eV_per_atom": -2.272, "band_gap_with_spin_orbit_eV": 0.0, "states_at_fermi_level_with_spin_orbit_per_eV_per_atom": 0.07, "dimensions_of_bonding": 3, "is_polar": false, "nearest_neighbours_Å": {"Cu–O": 1.96, "Ac–O": 2.77}, "neighbours": {"Cu": "6 O at 1.96 Å [CuO₆ octahedron]", "Ac": "12 O at 2.77 Å [AcO₁₂ cuboctahedron]", "O": "2 Cu at 1.96 Å (180° apart) and 4 Ac at 2.77 Å"}, "shortest_distances_of_other_pairs_Å": {"Cu–Ac": 3.39, "Cu–Cu": 3.91, "Ac–Ac": 3.91}, "lowest_mixture_of_other_formulas": [{"formula": "AcCu2O4", "space_group": "I4_1/a", "share_of_atoms": 0.7, "formation_energy_eV_per_atom": -1.822, "structure_is_by_analogy": true}, {"formula": "Ac2O2(O2)", "space_group": "C2/m", "share_of_atoms": 0.3, "formation_energy_eV_per_atom": -3.087, "structure_is_by_analogy": true}], "energy_above_that_mixture_meV_per_atom": -76}, "notes_on_the_results": {"notes": ["The states at the Fermi level are averaged over about 0.1 eV. Its bands overlap so little that this average may be what gives it most of them, so they and the Sommerfeld coefficient are only rough.", "Through its 6 O, Cu shares faces with 8 Ac, and corners with 6 Cu (Cu–O–Cu 180°). Through its 12 O, Ac shares faces with 8 Cu and 6 Ac, and corners with 12 Ac.", "Learned potentials relaxed some other structures of this formula and put them higher, and DFT didn't calculate them. The nearest is in space group Pnma, and is estimated to lie about 75 meV per atom higher.", "Any gap is under 0.05 eV, as the valence and conduction bands touch or nearly do. They are at most 0.04 eV apart.", "With spin–orbit coupling any gap is at most 0.02 eV."]}, "run_times": {"relaxation_and_ground_state": ["r²SCAN single point, 12 runs: from 4 s (5 atoms, 500 k-points, light settings) to 40 s (5 atoms, 1,458 k-points, spin-polarised) on 4 vCPUs (Intel Xeon), summing to 3.5 min.", "r²SCAN single point, 2 runs (5 atoms, 1,458 k-points, spin-polarised): 20 to 25 s each on 16 vCPUs (Intel Xeon).", "r²SCAN relaxation, 4 runs (5 atoms, 686 k-points, spin-polarised): from 45 s (2 steps) to 80 s (4 steps) on 4 vCPUs (Intel Xeon), summing to 3.9 min.", "r²SCAN single point with band energies, 2 runs (10 atoms, 9×9×9 k-mesh, spin-polarised): 23 s (bands at 74 k-points) and 38 s (bands at 234 k-points) on 16 vCPUs (Intel Xeon).", "r²SCAN single point with band energies (10 atoms, 9×9×9 k-mesh, bands at 23 k-points, spin-polarised): 25 s on 4 vCPUs (Intel Xeon).", "r²SCAN single point with density of states (10 atoms, 6×6×6 k-mesh, 12×12×12 k-mesh for the density of states, spin-polarised): 21 s on 4 vCPUs (Intel Xeon).", "r²SCAN+SOC single point with density of states (10 atoms, 6×6×6 k-mesh, 12×12×12 k-mesh for the density of states): 1.8 min on 16 vCPUs (Intel Xeon).", "r²SCAN+SOC single point with band energies (10 atoms, 6×6×6 k-mesh, bands at 9 k-points): 3.8 min on 4 vCPUs (Intel Xeon).", "Together these used 1.8 vCPU-hours."]}}